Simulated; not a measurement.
{"formula": "RbPBr3", "space_group": "P-1", "property": "relaxed structure and formation energy", "method": {"name": "r²SCAN+rVV10", "program": "dft"}, "notes": ["The hull is built from a list of measured and predicted phases of these elements, in the same method. Most of those were relaxed by a learned potential and then loosely by DFT, which in a few left the potential's cell as it was.", "A label such as Br1 counts that element's sites, in the structure's order.", "The formation energy is relative to bcc Rb, black P (measured enthalpies usually start from red P or else from white P, which lies higher) and solid Br₂.", "Our list of phases has no other structure of this formula, so none was compared.", "The gap of a halide in r²SCAN+rVV10 is typically 25 to 35% too narrow, by our tests."], "caution": "Some of these results are doubtful; see the notes after them.", "structure": {"cell": {"a": 6.369, "b": 6.811, "c": 8.207, "alpha": 107.08, "beta": 98.4, "gamma": 92.26}, "sites": [["Rb", "2i", 0.2184, 0.2451, 0.4608], ["P", "2i", 0.4455, 0.9316, 0.8571], ["Br", "2i", 0.1673, 0.1257, 0.8529], ["Br", "2i", 0.2575, 0.7186, 0.4003], ["Br", "2i", 0.2875, 0.6445, 0.881]], "relaxed_in": "r²SCAN+rVV10", "before_relaxation": {"source": "a calculated one from the Alexandria database", "space_group": "P-1", "cell": {"a": 6.745, "b": 6.997, "c": 9.531, "alpha": 107.23, "beta": 104.83, "gamma": 90.04}, "sites": [["Rb", "2i", 0.2366, 0.2453, 0.4841], ["P", "2i", 0.4418, 0.933, 0.871], ["Br", "2i", 0.1704, 0.1239, 0.8523], ["Br", "2i", 0.2463, 0.7336, 0.4609], ["Br", "2i", 0.2954, 0.6513, 0.884]]}}, "values": {"formation_energy_eV_per_atom": -0.957, "energy_above_hull_meV_per_atom": 60, "cohesive_energy_eV_per_atom": 2.72, "band_gap_eV": 2.51, "gap_is_direct": false, "least_direct_gap_eV": 2.71, "density_g_per_cm3": 3.53, "volume_Å3_per_atom": 33.54, "magnetic_order": "none", "dimensions_of_bonding": 3, "is_polar": false, "nearest_neighbours_Å": {"P–Br": 2.24, "Rb–Br": 3.34}, "neighbours": {"Rb": "8 Br (7 at 3.34 to 3.67 and 1 at 4.20 Å) and 1 P at 3.58 Å [2 more Br at 4.69 to 4.77 Å]", "P": "2 Br at 2.24 and 2.25 Å, 1 P at 2.25 Å and 1 Rb at 3.58 Å", "Br1": "1 P at 2.25 Å and 2 Rb at 3.59 and 3.60 Å", "Br2": "4 Rb at 3.34 to 3.50 Å", "Br3": "1 P at 2.24 Å and 2 Rb at 3.67 and 4.20 Å"}, "lowest_mixture_of_other_formulas": [{"formula": "Rb3P2Br9", "space_group": "P-3m1", "share_of_atoms": 0.933, "formation_energy_eV_per_atom": -1.089, "structure_is_from": "our own calculations"}, {"formula": "P", "share_of_atoms": 0.067}], "energy_above_that_mixture_meV_per_atom": 60}, "notes_on_the_results": {"notes": ["DFT reaches this structure both by itself and after a learned potential has taken the relaxation's first steps. No distortion of lower symmetry was looked for, except any that an order of spins or orbitals brings, so the crystal may be unstable against one.", "The crystal's relaxation moved far from the starting structure.", "No moments survive from a start with parallel spins.", "The band gap is indirect, from the zone-boundary point k = (0.5, 0, −0.5) to the zone-boundary point k = (0.5, 0, 0). The least direct gap lies at a point near k = (0.33, 0, 0.17). Here k is in the reciprocal axes of the conventional cell."], "on_the_method": {"known_error": "On compounds with a large volume per atom in our tests, it missed measured formation enthalpies by 0.06 eV per atom and volumes by 1.7% on average. Its competing phases and elements may have used any of our builds. Put on one zero, their energies agreed within 0.13 meV per atom in nine of ten, but about one magnetic run in fifty ended in another state."}}, "run_times": {"relaxation_and_ground_state": ["The learned potential PET-MAD, first guess at the structure, which DFT may not use (10 atoms): 15 s on 4 vCPUs (Intel Xeon).", "r²SCAN+rVV10 single point, 3 runs (10 atoms): from 7 s (120 k-points) to 10 s (30 k-points, spin-polarised) on 16 vCPUs (Intel Xeon), summing to 26 s.", "r²SCAN+rVV10 relaxation, 4 runs (10 atoms): from 4 s (18 k-points, 2 steps) to 18 s (32 k-points, 10 steps) on 16 vCPUs, summing to 35 s.", "r²SCAN+rVV10 single point with band energies, 3 runs (10 atoms, 32 k-points): from 8 s (bands at 30 k-points) to 16 s (bands at 118 k-points) on 16 vCPUs (Intel Xeon), summing to 34 s.", "Together these used 26 vCPU-minutes."]}}